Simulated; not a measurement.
{"formula": "PbWO4", "space_group": "I4_1/a", "property": "the elastic constants, and the bulk, shear and Young's moduli", "method": {"name": "small strains, starting from the crystal as relaxed in PBE+D3", "program": "our DFT code", "run_in": "PBE+D3", "as_run": ["Our DFT code strained the relaxed crystal, in PBE+D3."], "in_general": "The cell is strained slightly along each independent direction, its atoms are relaxed, and the elastic constants are read from the stresses, in the ground state's own method and magnetic order. The moduli are Hill's means for a dense polycrystal at 0 K. They say how a perfect crystal gives at first, and nothing of when it yields or breaks. Our DFT code, VASP or ABINIT gives the forces and stresses, and our own scripts fit the constants to them. Outside our DFT code they also relax the atoms, and they correct VASP's stress for its cutoff."}, "notes": ["Our DFT code strained the relaxed crystal, in PBE+D3."], "caution": "Some of these results are doubtful; see the notes after them.", "structure": {"origin_choice": 2, "cell": {"a": 5.495, "c": 12.123}, "sites": [["Pb", "4a", 0, 0.25, 0.125], ["W", "4b", 0, 0.25, 0.625], ["O", "16f", 0.141, 0.0169, 0.7071]], "relaxed_in": "PBE+D3", "starting_structure": "a measured one from the Crystallography Open Database"}, "values": {"bulk_modulus_in_GPa": 63, "shear_modulus_in_GPa": 25, "Young's_modulus_in_GPa": 66}, "notes_on_the_results": {"notes": ["Elastic constants in GPa (atoms relaxed under strains of about 1%, x along a and y in the plane of a and b): C₁₁ = 100, C₁₂ = 58.1, C₁₃ = 43.2, C₃₃ = 83.9, C₄₄ = 24.5, C₆₆ = 37.7, C₁₆ = −12.3.", "A polycrystal, by Hill's mean: bulk modulus 63.0 GPa, shear modulus 25.1 GPa, Young's modulus 66.4 GPa, Poisson's ratio 0.32."], "on_the_method": {"caveats": ["D3's coefficients change steeply with this crystal's size, which may have given it a false cell, energy, modulus or magnetic order."]}}, "run_times": {"this_calculation": ["Our DFT code, PBE+D3 relaxation in a fixed cell for the elastic constants, 4 runs (12 atoms, 128 k-points): from 10 s (6 steps) to 36 s (7 steps) on 16 vCPUs, summing to 89 s.", "Our DFT code, PBE+D3 relaxation in a fixed cell for the elastic constants (12 atoms, 128 k-points, 1 step): 5 s on 4 vCPUs (Intel Xeon).", "Together these used 24 vCPU-minutes."]}}